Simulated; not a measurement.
{"material": "amorphous Sn₃₉Zn₃₁In₃₀ oxide", "family": "amorphous oxide semiconductors", "design": {"base": "Sn", "second": "Zn", "second_percent": 31, "third": "In", "third_percent": 30, "fourth": null, "fourth_percent": 0}, "nominal_atomic_percent": {"In": 11.81, "O": 60.63, "Sn": 15.35, "Zn": 12.2}, "method": "One cell of this glass, which learned potentials quenched from the melt and DFT then relaxed. One cell's values scatter about the glass's. Springs kept the hot anions from pairing. So fast a quench leaves more disorder than a real glass has, and the composition may really crystallise or unmix. VASP then calculated the cells in r²SCAN+rVV10 at one k-point, without spin. A cell counts as relaxed if no force is over 0.15 eV/Å. A learned potential proposes how the ions follow a strain or a field, and directions in which it slides are pinned. That can leave one cell's modulus a fifth too high. The moduli are Voigt's averages, an upper bound. Neighbours are counted within 1.32 times the cation's usual distance to its three nearest anions, and their means are over the cations. The mean bond length averages each kind of bond's median. The formation energy is from the elements' crystals and molecules, whose runs had their own cutoff and k-meshes, with no correction. The electrons' responses are plain r²SCAN's. ε∞ is from our DFT code, by perturbation theory on a 3×3×3 mesh, with the cells as VASP had relaxed them. The ions' part of κ is VASP's, with Born charges from a finite field at one k-point. The spectrum is VASP's, of independent electrons on a 3×3×3 mesh, with the empty bands raised by HSE06's shift. Tauc's line is fitted where α is 30,000 to 200,000 per cm, and no gap is given where it ends well below the cells' lowest transitions. The index is at 633 nm, from our DFT code's ε∞, with that spectrum's dispersion.", "check_against_measurements": {"summary": "Against measurements on dense films and bulk glasses of oxides and oxynitrides, this method's mean error, and its root-mean-square error in a change, were: density 1% low and 5% (45 cases); Young's modulus 18% low and 21% (29 cases); index 1% high and 3% (34 cases); dielectric constant κ 3% low and 37% (76 cases); Tauc gap 13% low and 23% (31 cases, and 1 with no value). Over amorphous materials of all sorts, they were 1% high and 2% for 50 bond lengths, and 1% high and 13% for 53 coordination numbers. No formation energy or thermal conductivity was compared. Those cases had ε∞ from VASP's finite field at one k-point, so the index and κ with our DFT code's ε∞ haven't been compared with measurements.", "properties": {"density": {"bar": "met", "least_change_taken_as_resolved": "12%"}, "Young's modulus": {"bar": "missed, with an error in a change of 21% (23% among films), against a bar of 11% and 64% for predicting no change", "least_change_taken_as_resolved": "26%"}, "refractive index": {"bar": "missed, with an error in a change of 4.1% among films, against a bar of 3.5% and 19% for predicting no change", "least_change_taken_as_resolved": "7%"}, "dielectric constant κ": {"bar": "missed, with an error in a change of 37% (45% among films), against a bar of 15% and 90% for predicting no change", "least_change_taken_as_resolved": "57%"}, "mean bond length": {"bar": "missed, with an error in a change of 2.7% among films, against a bar of 2% and 22% for predicting no change", "least_change_taken_as_resolved": "4%"}, "mean coordination number": {"bar": "missed, with an error in a change of 13% (15% among films), against a bar of 10% and 69% for predicting no change", "least_change_taken_as_resolved": "17%"}}}, "atoms_in_the_cell": {"In": 12, "O": 60, "Sn": 15, "Zn": 12}, "density_g_per_cm3": 6.466, "youngs_modulus_gpa": 126.661, "mean_coordination": 5.436, "mean_bond_length_angstrom": 2.082, "formation_energy_ev_per_atom": -1.734, "static_dielectric_constant": 16.014, "refractive_index": 2.127, "bulk_modulus_gpa": 119.047, "shear_modulus_gpa": 47.881, "electronic_dielectric_constant": 4.293, "hse06_gap_between_levels_at_gamma_ev": 2.35, "failures": [], "structure_from_the_learned_potential": {"cubic_cell_side_angstrom": 10.815, "positions_angstrom": {"In": [[8.815, 5.657, 1.2], [6.209, 3.692, 9.976], [10.726, 0.638, 0.2], [6.078, 10.692, 0.053], [3.061, 1.926, 9.713], [5.833, 7.39, 10.206], [0.302, 10.522, 5.459], [0.162, 5.006, 9.78], [8.576, 0.208, 8.23], [0.789, 9.845, 8.411], [7.929, 1.7, 5.187], [0.589, 8.172, 3.071]], "O": [[8.881, 3.016, 3.328], [1.887, 6.206, 5.795], [0.418, 4.258, 3.881], [0.958, 0.717, 7.182], [5.831, 3.429, 2.829], [10.432, 8.632, 4.807], [1.221, 3.56, 6.437], [4.013, 7.668, 6.097], [1.814, 9.791, 4.028], [9.5, 6.156, 5.765], [0.729, 6.344, 8.242], [9.665, 9.502, 7.19], [4.861, 7.067, 3.339], [6.289, 5.58, 8.946], [1.72, 5.883, 0.246], [4.712, 9.099, 0.25], [8.958, 1.01, 1.555], [9.335, 0.319, 4.365], [3.535, 1.618, 3.544], [7.517, 7.129, 0.462], [6.097, 1.859, 0.629], [6.904, 0.856, 3.38], [9.893, 1.419, 9.328], [7.66, 8.667, 4.291], [5.567, 5.683, 5.475], [10.463, 9.529, 10.169], [2.326, 6.683, 3.008], [7.69, 3.98, 0.573], [1.724, 9.031, 6.719], [1.999, 8.868, 1.433], [0.856, 1.528, 4.483], [5.11, 8.159, 8.411], [10.368, 6.338, 2.693], [4.797, 0.371, 9.129], [3.87, 2.56, 7.86], [1.882, 0.211, 9.832], [4.226, 9.786, 2.916], [9.864, 4.172, 8.143], [7.227, 9.551, 1.408], [1.432, 3.246, 9.238], [5.825, 2.121, 5.533], [3.573, 4.158, 5.078], [4.4, 6.514, 0.601], [2.25, 8.333, 9.244], [9.202, 1.83, 6.851], [7.892, 3.903, 5.533], [0.929, 1.02, 1.879], [10.469, 4.246, 0.902], [7.137, 7.733, 6.806], [4.184, 3.64, 10.706], [4.606, 10.563, 6.041], [3.538, 1.138, 0.916], [9.788, 9.135, 1.969], [7.641, 9.782, 9.67], [7.812, 5.66, 3.122], [2.57, 3.787, 2.474], [6.78, 2.556, 8.364], [3.621, 5.708, 8.135], [6.986, 0.129, 6.929], [10.034, 6.971, 10.71]], "Sn": [[3.853, 8.014, 1.858], [1.092, 5.131, 2.072], [0.147, 2.421, 7.832], [8.289, 10.139, 2.959], [8.881, 8.104, 5.887], [3.575, 6.199, 4.661], [4.235, 2.776, 1.836], [2.013, 3.062, 4.461], [8.8, 8.663, 0.189], [5.54, 6.487, 7.299], [2.577, 0.055, 2.44], [5.366, 1.348, 7.355], [2.347, 7.264, 7.481], [7.517, 2.464, 1.936], [9.236, 4.854, 4.247]], "Zn": [[1.026, 7.824, 10.713], [3.169, 9.453, 5.439], [10.335, 1.695, 3.074], [5.873, 3.91, 4.776], [0.229, 5.345, 6.654], [6.7, 7.08, 3.728], [3.387, 5.406, 10.2], [5.921, 9.308, 6.965], [5.121, 0.571, 4.259], [2.976, 4.094, 7.164], [8.174, 3.578, 7.445], [3.508, 9.735, 9.65]]}}, "structure_relaxed_by_dft": {"cubic_cell_side_angstrom": 10.798, "positions_angstrom": {"In": [[8.789, 5.65, 1.203], [6.196, 3.675, 9.957], [10.713, 0.651, 0.202], [6.06, 10.67, 0.055], [3.055, 1.916, 9.691], [5.822, 7.37, 10.188], [0.301, 10.52, 5.457], [0.16, 5.013, 9.76], [8.555, 0.22, 8.224], [0.789, 9.836, 8.403], [7.917, 1.699, 5.183], [0.58, 8.161, 3.074]], "O": [[8.867, 3.007, 3.321], [1.882, 6.21, 5.775], [0.42, 4.261, 3.88], [0.98, 0.729, 7.18], [5.82, 3.427, 2.813], [10.419, 8.62, 4.813], [1.231, 3.555, 6.422], [4.016, 7.653, 6.079], [1.806, 9.782, 4.019], [9.485, 6.151, 5.748], [0.737, 6.333, 8.218], [9.656, 9.489, 7.201], [4.846, 7.041, 3.319], [6.294, 5.554, 8.921], [1.716, 5.885, 0.245], [4.703, 9.077, 0.252], [8.942, 1.005, 1.542], [9.315, 0.311, 4.363], [3.516, 1.615, 3.546], [7.499, 7.118, 0.462], [6.092, 1.855, 0.618], [6.89, 0.852, 3.37], [9.887, 1.419, 9.31], [7.641, 8.647, 4.307], [5.597, 5.696, 5.441], [10.437, 9.523, 10.159], [2.309, 6.677, 2.997], [7.679, 3.973, 0.57], [1.733, 9.03, 6.709], [2.0, 8.868, 1.43], [0.838, 1.536, 4.485], [5.087, 8.138, 8.398], [10.342, 6.333, 2.677], [4.787, 0.366, 9.109], [3.876, 2.565, 7.85], [1.872, 0.212, 9.832], [4.231, 9.766, 2.925], [9.847, 4.175, 8.13], [7.211, 9.535, 1.407], [1.436, 3.249, 9.227], [5.814, 2.128, 5.524], [3.58, 4.162, 5.057], [4.399, 6.486, 0.603], [2.242, 8.315, 9.231], [9.207, 1.822, 6.831], [7.891, 3.897, 5.53], [0.937, 1.033, 1.877], [10.454, 4.234, 0.894], [7.14, 7.717, 6.824], [4.169, 3.627, 10.687], [4.592, 10.555, 6.04], [3.548, 1.119, 0.915], [9.767, 9.116, 1.975], [7.618, 9.759, 9.649], [7.791, 5.646, 3.124], [2.567, 3.789, 2.466], [6.779, 2.525, 8.354], [3.628, 5.703, 8.116], [6.985, 0.124, 6.903], [10.006, 6.955, 10.669]], "Sn": [[3.851, 7.999, 1.848], [1.086, 5.128, 2.061], [0.15, 2.427, 7.817], [8.264, 10.105, 2.969], [8.873, 8.094, 5.895], [3.558, 6.196, 4.639], [4.222, 2.768, 1.829], [2.008, 3.06, 4.452], [8.781, 8.653, 0.189], [5.544, 6.473, 7.281], [2.575, 0.045, 2.428], [5.355, 1.337, 7.335], [2.351, 7.26, 7.466], [7.506, 2.455, 1.93], [9.221, 4.842, 4.237]], "Zn": [[1.014, 7.825, 10.702], [3.172, 9.44, 5.413], [10.316, 1.689, 3.06], [5.854, 3.906, 4.76], [0.226, 5.34, 6.629], [6.668, 7.029, 3.813], [3.374, 5.391, 10.176], [5.91, 9.294, 6.97], [5.11, 0.562, 4.244], [2.973, 4.09, 7.163], [8.157, 3.574, 7.439], [3.501, 9.713, 9.632]]}}, "run_times": ["r²SCAN response to a field in our DFT code, 4 runs (99 to 104 atoms): 29 to 34 s each on one H100."]}